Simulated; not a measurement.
{"formula": "GaAl3N4", "space_group": "Pm", "property": "point defect", "of": {"defect": "C on N's site", "site": ["N", "1a", 0.3888, 0, 0.9999]}, "method": {"name": "r²SCAN supercell at one k-point, searched from several starting structures in PBEsol, corrected for its size, and set against HSE06's band edges", "program": "VASP 6.6.1, with our DFT code for the band edges and the permittivity, and pydefect 0.10.1 for the correction", "known_error": "Twenty-four acceptors' levels were 0.26 eV from measured ones on average, and mostly too deep; formation energies were 0.5 eV off for Schottky and Frenkel pairs, nearly all in halides, and a like calculation of neutral oxygen vacancies was 0.8 eV off."}, "notes": ["N₂ is taken as no richer than at 1000 K and 1 bar, and all else is at 0 K.", "The remaining notes are on the crystal's structure and ground state.", "The gap in r²SCAN is typically 20 to 30% too narrow, by our tests."], "caution": "Some of these results are doubtful; see the notes after them.", "values": {"host_band_gap_eV": 4.93, "stable_charges": null, "transition_levels": [{"charges": "+2/+1", "above_valence_band_eV": null, "below_conduction_band_eV": null}, {"charges": "+1/0", "above_valence_band_eV": null, "below_conduction_band_eV": null}, {"charges": "0/-1", "above_valence_band_eV": 1.65, "below_conduction_band_eV": 3.28}], "formation_energy_with_fermi_level_at_valence_band_top_eV": {"+3": null, "+2": null, "+1": null, "0": 3.49, "-1": 5.15}, "formation_energy_with_fermi_level_in_mid_gap_eV": 2.68, "growth_for_these_energies": {"favours_the_defect": "most", "chemical_potentials_from_elements_at_0_K_eV": {"C": 0.0, "N": -1.31}, "in_equilibrium_with": ["elemental C", "elemental Ga", "solid AlN from the Materials Project"]}, "unpaired_electrons": {"+2": null, "+1": null, "0": 1, "-1": 0}, "capture_of_a_carrier": {"charge_before": 0, "captures": "electron", "zero_phonon_line_eV": 3.28, "relaxation_energy_eV": 0.73, "mean_phonon_energy_meV": 78, "huang_rhys_factor": null, "classical_barrier_to_nonradiative_capture_eV": null, "emission_peak_if_radiative_eV": 2.54, "emission_width_at_300_K_eV": 0.59}}, "structure": {"cell": {"a": 5.038, "b": 3.125, "c": 5.411, "beta": 90.04}, "sites": [["Ga", "1a", 0, 0, 0], ["Al", "1a", 0.4985, 0, 0.3346], ["Al", "1b", 0.4988, 0.5, 0.8313], ["Al", "1b", 0.9992, 0.5, 0.4989], ["N", "1a", 0.3888, 0, 0.9999], ["N", "1a", 0.8761, 0, 0.3403], ["N", "1b", 0.3768, 0.5, 0.4991], ["N", "1b", 0.8741, 0.5, 0.8255]], "relaxed_in": "r²SCAN", "starting_structure": "a calculated one from the Materials Project"}, "ground_state": {"method": "r²SCAN", "program": "our DFT code", "energy_above_hull_meV_per_atom": 4, "magnetic_order": "none"}, "notes_on_the_results": {"notes": ["Charges from +3 to −1 were calculated, in a supercell of 64 atoms whose images lie 9.7 Å apart. There, at one mean-value k-point, away from Γ, VASP relaxed 18 defect structures with PBEsol, and then, with r²SCAN, the best at each charge that the defect held. A relaxation stops, often at its first step in the second functional, once it is predicted to gain under 4 meV more in the first or 8 meV in the second, and that gain is counted. One that runs out of steps may have up to 50 meV left. The size correction (after Kumagai and Oba) uses a static permittivity of 8.1 to 9.4 by axis. Of three sites it is on the one that is lowest at a charge of −1, by 0.04 and 0.26 eV in PBEsol. Its other charges were started only there, and on another site its levels may differ. Of the four sites that N has, only three were calculated.", "Aligned by the mean electrostatic potential, HSE06's valence-band top lies 0.64 eV below r²SCAN's, and its conduction-band bottom 0.13 eV above r²SCAN's, whose gap is 4.16 eV with the supercell's settings. Unless it is said below, a deep level stays put while those edges move, so its depth changes by that edge's shift.", "At a charge of −1, it has 3 Al at 1.90 Å and 1 Ga at 1.93 Å, where N had 3 Al at 1.89 Å and 1 Ga at 1.96 Å. At a charge of 0, with one unpaired electron and 51% of the atoms' spin on one C, it has 3 Al at 1.94 to 2.00 Å and 1 Ga at 1.95 Å, where N had 3 Al at 1.89 Å and 1 Ga at 1.96 Å. At a charge of +1, with two unpaired electrons and 48% of the atoms' spin on one C, it has 3 Al at 2.01 to 2.05 Å and 1 Ga at 2.02 Å, where N had 3 Al at 1.89 Å and 1 Ga at 1.96 Å. At a charge of +2, with three unpaired electrons and 43% of the atoms' spin on one C, it has 3 Al at 2.07 Å and 1 Ga at 2.11 Å, where N had 3 Al at 1.89 Å and 1 Ga at 1.96 Å.", "At a charge of +3 it or the atoms near it can rearrange, but the best such structure that was found didn't come out stable: it has 1 N at 1.35 Å and 2 Al at 2.00 to 2.08 Å, where N had 3 Al at 1.89 Å and 1 Ga at 1.96 Å (of which 1 Ga is now 2.33 Å away and 1 Al is now 2.11 Å away), and lies 0.4 Å off the site, and one N atom has moved 1.3 Å towards the defect's site.", "These energies put the crystal 4 meV per atom above its competing phases of other formulas, which is within the functional's error, so it is taken as level with them, which narrows the chemical potentials' range or fixes them.", "At a charge of 0 the defect can capture an electron from the conduction-band bottom, which frees 3.28 eV. The atoms then move, by 1.2 amu^½ Å in mass-weighted distance, and give 0.73 eV to phonons, so the emission peaks at 2.54 eV. Of that relaxation, 0.24 eV is the correction for the cell's size, mostly for the ions' polarisation beyond it. The motion and its forces are only those within the cell. By the forces that set off that motion, the phonons' mean energy is 78 meV. That makes the band 0.56 eV wide at half its height in the cold, and 0.59 eV at 300 K. The classical barrier to capture and the Huang–Rhys factor are too sensitive to the small forces that were left on the initial structure to be given. Any error in HSE06's gap passes into these energies. Stiff modes rule the phonons' mean energy, so a Huang–Rhys factor made from it would be a lower bound. In our tests in GaN, this method's emission peaks were 0.15 to 0.9 eV too low.", "Where this defect's charge is +3, an atom has left its site, or a carrier lies some way off, so the defect has no clear centre. The size correction's point charge is then put at whichever of several places, among the defect's parts, makes the correction largest. One point charge describes so extended a defect only roughly, so that energy and its levels are less sure.", "This method gives each carrier all of its band edge's move from r²SCAN to HSE06, or none of it, though a carrier may really take a part. Carriers that several atoms near the defect share are given none, which may leave the calculated state too low at a charge of +3, +2, +1 and 0. So the energy at a charge of +2 or +1 turns on that, and isn't settled. That leaves the list of stable charges and the levels (+2/+1) and (+1/0) unsettled.", "The size correction reaches 2.1 eV, so the energy at a charge of +3 is less sure. Each charge's spin was chosen in PBEsol, at a k-point that splits degenerate levels, so a higher one may be the true one. Only the nearest neighbours are listed, so longer bonds may be left out. HSE06 often makes so wide a gap too narrow, by a few tenths of an eV or, in the widest, by over 2 eV, so levels may lie further from one edge or both than is given, and one just inside the true gap may be missed. The edges' error also passes into the formation energies of charged states, and of those with a shallow or localised carrier.", "Another form of this crystal is 3 meV per atom lower, so this one may be unstable to a distortion that this supercell can't hold.", "With two or more holes, this defect may have a lower structure than the search found, since the atoms around it can then bond or move in more ways than were tried. So the values that this is likeliest to change aren't given, and the others are for the structures that were found."]}, "run_times": {"this_property": ["Our DFT code, r²SCAN single point (8 atoms, 108 k-points): 5 s on 4 vCPUs (AMD EPYC 9R45).", "Our DFT code, HSE06 single point with band energies (8 atoms, 72 k-points, bands at 2 k-points): 32 s on 16 vCPUs (Intel Xeon).", "Our DFT code, r²SCAN single point with band energies (8 atoms, 216 k-points, bands at 4 k-points): 9 s on 4 vCPUs (Intel Xeon Platinum 8375C).", "Our DFT code, r²SCAN DFPT Γ-point phonons, permittivity and Born charges with their ground state (8 atoms, 108 k-points, further k-points of its own for the field's response): 11 s on 16 vCPUs (Intel Xeon).", "pydefect, finite-size charge corrections, 22 runs: 2 s each on 4 vCPUs (Intel Xeon), summing to 44 s.", "Its runs, timed or not, include those on the perfect crystal, and any on an element, but not those behind its hull of competing phases."]}}